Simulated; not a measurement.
{"formula": "MoRuP", "space_group": "P-62m", "property": "Bader charges", "method": {"name": "r²SCAN, with Bader's analysis of the density", "program": "our DFT code", "known_error": "In our tests on over 100 crystals, our DFT code's and VASP's mean charges of an element differed by 0.01 e in the median, and by about 0.3 e at most, in perchlorates, where our DFT code's match a calculation with all the electrons."}, "notes": ["A Bader charge is not an oxidation state: in a salt it's usually smaller, and in an alloy it also counts how the atoms share the space.", "Our own script averages the atoms' charges, and gives any maximum of the density on a bond between two like atoms of a non-metal or metalloid to those atoms.", "Electrons between the atoms, as in an electride, count as an atom's unless the density has a maximum there."], "caution": "The crystal's structure or ground state is in some doubt; see the notes after the results.", "structure": {"cell": {"a": 6.055, "c": 3.839}, "sites": [["Mo", "3f", 0.4054, 0, 0], ["Ru", "3g", 0.7383, 0, 0.5], ["P", "1a", 0, 0, 0], ["P", "2d", "1/3", "2/3", 0.5]], "relaxed_in": "r²SCAN", "starting_structure": "a calculated one from the Materials Project"}, "values": {"mean_charges_e": {"Mo": 0.88, "Ru": -0.24, "P": -0.64}, "mean_basin_volumes_Å3": {"Mo": 13.5, "Ru": 14.1, "P": 13.1}}, "ground_state": {"method": "r²SCAN", "program": "our DFT code", "energy_above_hull_meV_per_atom": 43, "magnetic_order": "ferrimagnetic", "kind_of_order_is_decided_in_this_method": false}, "notes_on_the_results": {"notes": ["The remaining notes are on the crystal's structure and ground state.", "The crystal lies 43 meV per atom above another structure of this formula, a measured one (COD 1532784) in space group Pnma.", "The magnetic order is undecided, since the lowest states are too close to rank with confidence. DFT often gives a metal weak moments that the real one lacks, so this one's may not be real."]}, "run_times": {"this_property": ["Our DFT code, r²SCAN single point with Bader charges (9 atoms, 832 k-points, spin-polarised): 82 s on 16 vCPUs (Intel Xeon)."]}}